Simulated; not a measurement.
{"formula": "Mn2Ir5GeB2", "space_group": "P4/mbm", "property": "altermagnetism and spin splitting", "method": {"name": "r²SCAN", "program": "dft", "known_error": "Its classing of a given order agreed with a second analysis for all 137 antiferromagnets in our tests, so it is as sure as the calculated order and structure."}, "notes": ["The values leave out spin–orbit coupling.", "The remaining notes are on the crystal's structure and ground state.", "r²SCAN can give a metal moments that are too large, or that the real one lacks, and can choose the wrong order."], "structure": {"cell": {"a": 9.387, "c": 2.903}, "sites": [["Mn", "4g", 0.1759, 0.6759, 0], ["Ir", "2c", 0, 0.5, 0.5], ["Ir", "8j", 0.0724, 0.2126, 0.5], ["Ge", "2a", 0, 0, 0], ["B", "4g", 0.3745, 0.8745, 0]], "relaxed_in": "r²SCAN", "starting_structure": "a calculated one from the Alexandria database"}, "values": {"is_altermagnet": false, "largest_spin_moment_within_a_sphere_μB": 4.1, "best_other_order_less_best_altermagnet_meV_per_magnetic_atom": -60}, "ground_state": {"method": "r²SCAN", "program": "dft", "energy_above_hull_meV_per_atom": 0, "magnetic_order": "antiferromagnetic"}, "notes_on_the_results": {"notes": ["In the calculated order, spins are opposed in all of the Mn–Mn pairs at 2.90 Å. The real crystal's pattern can be another.", "It isn't an altermagnet, since a translation takes one spin's atoms to the other's, which makes the two spins' bands the same at every k-point. Of the orders that were searched, the best altermagnet lies 60 meV per Mn higher. That compares the best order of each sort on the structure and k-points of the search's rougher runs, and so leaves out what each gains by relaxing."]}}